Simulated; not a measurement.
{"step": "CNH2* → CNH* + H*", "face": "CsCl-type RuSi(110)", "about": "Part of a network of reactions for the thermal atomic layer deposition of RuSi on itself. The slab was cut from the crystal at rev-vdW-DF2's lattice (a = 2.931 Å), and is 6.3 Å thick, with its lowest 50% of atoms held and Ru and Si outermost. In rev-vdW-DF2 it had the lowest surface energy of 8 endings of 5 low-index faces that aren't polar, each in its smallest cell, at chemical potentials midway between those of the film's equilibria with its two neighbouring solids. In rev-vdW-DF2's tests of this slab with Cl, CO and an adatom, a finer k-mesh than the energies' moved an energy of adsorption by up to 0.03 eV (1.5%), a wider cell (where the site was the same) by 0.02 eV (1.1%), and more held layers by 0.04 eV (2.2%), where the percentages are of those energies' mean size. The film is taken to be this form of the crystal, though it may grow in another, or be amorphous.", "method": "Plane-wave PAW DFT in our DFT code. rev-vdW-DF2 made the structures and vibrations, from starts that learned potentials proposed, and r²SCAN+rVV10, optB88-vdW and RPBE are single points on those structures. optB88-vdW is close kin to rev-vdW-DF2, so their agreement shows little, and RPBE has no dispersion, so it binds large fragments too weakly. A star marks what is adsorbed. Each fragment is alone in its cell on a clean face, where a film that grows is crowded and rough. Energies are electronic, with no zero-point energy unless they say so. The slab is Ru32Si32, with its lowest 32 atoms held, in a cell of 0.97 nm² by 22.5 Å, with a dipole correction. Its k-mesh is 2×2 shifted for structures and 3×3 for energies, which are extrapolated from a Gaussian smearing of 0.2 eV. Each energy had a search for lower electronic states. rev-vdW-DF2's also tested for a magnet, and the other methods have spin only where it found one. Wavenumbers are with the slab held still, so by the reduced mass the stretch of a bond to one of its atoms is too low, by up to about half where that atom is much the lighter. Reactants and products are each at their lowest found, and apart, from runs that aren't among those timed here. Atoms count as bonded within 1.22 times the sum of their covalent radii plus 0.1 Å, and hollows of different stacking aren't told apart.", "search": "The learned potential PET-MAD began 18 scans and 40 guesses with the bonds half made, and refined the lowest, which it also tried at 24 other places. Another learned potential climbed from 32 copies of the lowest tops. DFT tried 3 of the lowest paths, and a lower one may exist. Moves between sites and conformers are taken to be faster than the step. One calculator jumped between all these structures, which is the likely cause of any warning on its trajectory's energy.", "known_errors": ["Against 15 barriers of small molecules on Ru, Rh, Ir and NiAl, derived from measurements (three are those of functionals that match molecular beams, one of them RPBE), the mean absolute error was 0.41 eV (46% of the mean size) in rev-vdW-DF2, 0.50 (55%) in r²SCAN+rVV10, 0.35 (39%) in optB88-vdW and 0.16 (18%) in RPBE. On average rev-vdW-DF2 put the 7 from the gas 0.56 eV (77%) too low, the 5 splittings on the surface 0.29 eV (31%) too low and the 3 recombinations 0.28 eV (22%) too high. In rev-vdW-DF2, 29 differences between them of over 0.2 eV (0.87 on average) were 58% off, and 86% had the right sign. So rev-vdW-DF2 missed our pass mark (0.2 eV and 25%, with differences under 50% off and 85% right in sign). RPBE met it. Trends between faces are barely tested. No measured case had a halogen, a precursor or a large ligand, or was on Mo or a silicide.", "A random 162 steps were searched again on PET-MAD alone, about three times as hard and from another seed. In rev-vdW-DF2 its top was over 0.1 eV lower (about 14% of a typical barrier) in 24, and that much higher in 11. Only 10 of the lower ones were converged saddles that lead to the products, and those were at most 0.5 eV lower.", "As a test of the program alone, VASP made r²SCAN+rVV10 single points on the same structures for 1099 steps of smaller fragments without spin. Its barriers differed from our DFT code's by a mean 0.004 eV (0.6% of their mean size), and by at most 0.03."], "outcome": "The top is a saddle that was converged on DFT's forces, with a negative curvature along its mode. DFT relaxations from its two sides gave the structures before and after it. Those could stop at 0.05 eV/Å, so either may be a shelf and no true minimum.", "top_above_the_reactants_eV": {"rev-vdW-DF2": 1.32, "r²SCAN+rVV10": 1.39, "optB88-vdW": 1.34, "RPBE": 1.3, "range": "0.09 eV, 7% of their mean size (0.07 eV without RPBE)"}, "reaction_energy_eV": {"rev-vdW-DF2": 0.25, "r²SCAN+rVV10": 0.32, "optB88-vdW": 0.18, "RPBE": -0.07, "range": "0.39 eV, 190% of their mean size (0.14 eV without RPBE)", "signs": "differ, but only by RPBE's"}, "rates": {"about": "By transition-state theory, at kT/h over the highest in free energy of the top and the two sides, with no tunnelling, diffusion or count of equivalent paths. Where two fragments meet, a constant is per site, and is to be multiplied by both coverages. The adsorbate's atoms vibrate harmonically on a rigid slab, with imaginary modes and those under 50 cm⁻¹ raised to that, which understates the entropy of what is loosely bound.", "°C": [200, 300, 400], "forward": {"rev-vdW-DF2_zero_point_change_to_the_top_eV": -0.21, "rev-vdW-DF2_prefactor_over_the_top_at_300_°C_per_s": "1.2e+13", "log10_rate_constant_per_s": {"rev-vdW-DF2": [1.2, 3.3, 4.8], "r²SCAN+rVV10": [0.4, 2.7, 4.3], "optB88-vdW": [1.0, 3.2, 4.7], "RPBE": [1.3, 3.5, 5.0], "range": [0.9, 0.8, 0.7], "range_without_RPBE": [0.8, 0.6, 0.5]}}, "backward": {"rev-vdW-DF2_zero_point_change_to_the_top_eV": 0.03, "rev-vdW-DF2_prefactor_over_the_top_at_300_°C_per_s": "1.4e+11", "log10_rate_constant_per_s": {"rev-vdW-DF2": [-0.5, 1.5, 2.9], "r²SCAN+rVV10": [-0.5, 1.4, 2.8], "optB88-vdW": [-1.4, 0.7, 2.2], "RPBE": [-3.7, -1.2, 0.6], "range": [3.2, 2.7, 2.3], "range_without_RPBE": [0.9, 0.8, 0.7]}}}, "in_rev-vdW-DF2": {"apart": {"CNH2*": "C to 2 Ru and 1 Si; N to 1 Ru", "CNH*": "C to 1 Ru", "H*": "H to 1 Ru"}, "along_the_path": {"before": {"eV_against_the_top_on_the_structures_mesh": -1.33, "parting_N2–H3_Å": 1.02, "bonded": "C to 2 Ru and 1 Si; N to 1 Ru"}, "top": {"eV_against_the_top_on_the_structures_mesh": 0.0, "parting_N2–H3_Å": 1.67, "bonded": "C to 2 Ru and 1 Si; N to 1 Ru; H to 1 Ru"}, "after": {"eV_against_the_top_on_the_structures_mesh": -0.18, "parting_N2–H3_Å": 2.39, "bonded": "C to 2 Ru and 1 Si; N to 1 Ru; H to 1 Ru and 1 Si"}}, "at_the_top": {"bonds_to_the_slab_Å": {"C1–Si(s)": [1.88], "C1–Ru(s)": [2.05, 2.19], "N2–Ru(s)": [2.36], "H3–Ru(s)": [1.68]}, "own_bonds_Å": {"C1–N2": 1.33, "N2–H4": 1.03}, "bader_charge_e": -0.96, "bader_charges_e": {"C1": -0.38, "N2": -0.99, "H3": 0.04, "H4": 0.36}, "work_function_eV": {"clean": 5.14, "with_it": 4.98}, "d_band_centre_of_the_bonded_atoms_when_clean_eV": -1.33, "largest_move_of_a_slab_atom_Å": 0.31, "wavenumbers_cm-1": "819i 194 249 380 431 455 583 813 1106 1325 1704 3243", "structure_Å": "C1 0.00 0.00 1.11; N2 -0.10 -0.87 2.11; H3 0.45 -2.32 1.50; H4 -1.07 -0.99 2.46; Si(s) -1.31 0.79 0.01; Ru(s) -0.09 -1.87 -0.03; Ru(s) 1.57 0.51 -0.10"}}, "run_times": ["a search for a fragment's poses with the learned potential PET-MAD (68 atoms): 204 s on 16 vCPUs (Intel Xeon).", "a search for a step's saddles with the learned potential PET-MAD (68 atoms): 1,536 s on 16 vCPUs (Intel Xeon).", "rev-vdW-DF2 search for a saddle and its ends in our DFT code, with the learned potential PET-MAD choosing the steps (68 atoms): 989 s on 16 vCPUs (Intel Xeon).", "rev-vdW-DF2 relaxation of a slab in our DFT code (64 atoms): 22 s on 16 vCPUs (AMD EPYC).", "rev-vdW-DF2 single point on a slab in our DFT code, with a search for lower electronic states, 3 runs (64 to 68 atoms): 13 to 152 s each on 16 vCPUs (AMD EPYC).", "r²SCAN+rVV10 single point on a slab in our DFT code, with a search for lower electronic states, 2 runs (64 to 68 atoms): 57 to 71 s each on 16 vCPUs (AMD EPYC).", "optB88-vdW single point on a slab in our DFT code, with a search for lower electronic states, 2 runs (64 to 68 atoms): 25 to 37 s each on 16 vCPUs (AMD EPYC).", "RPBE single point on a slab in our DFT code, with a search for lower electronic states, 2 runs (64 to 68 atoms): 15 to 32 s each on 16 vCPUs (AMD EPYC, Intel Xeon).", "searches for saddles and their ends with a learned potential, and not DFT (68 atoms): 5 s on one shared H100.", "rev-vdW-DF2 force constants of an adsorbate by finite differences in our DFT code (68 atoms): 210 s on 16 vCPUs (AMD EPYC)."]}